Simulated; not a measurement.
{"formula": "MnAu14Ga", "space_group": "Amm2", "property": "relaxed structure and formation energy", "method": {"name": "r²SCAN", "program": "dft", "known_error": "On magnetic metals in our tests, it missed measured formation enthalpies by 0.08 eV per atom and volumes by 2% on average. Its competing phases and elements may have used any of our builds. Put on one zero, their energies agreed within 0.13 meV per atom in nine of ten, but about one magnetic run in fifty ended in another state."}, "notes": ["The values with spin–orbit coupling rest on a further run, with no atom moved and the spins started along c. All the others leave it out.", "The hull is built from a list of measured and predicted phases of these elements, in the same method. Most of those were relaxed by a learned potential and then loosely by DFT, which in a few left the potential's cell as it was.", "In our tests the cohesive energies of 22 transition metals missed by 0.4 eV per atom on average, and a compound carries its elements' errors in proportion.", "The states at the Fermi level are averaged over about 0.1 eV.", "A label such as Au1 counts that element's sites, in the structure's order.", "The formation energy is relative to antiferromagnetic δ-Mn (lower in r²SCAN than its usual form), fcc Au and α-Ga.", "Our list of phases has no other structure of this formula, so none was compared.", "r²SCAN can give a metal moments that are too large, or that the real one lacks, and can choose the wrong order."], "structure": {"cell": {"a": 9.43, "b": 5.974, "c": 9.853}, "sites": [["Mn", "2a", 0, 0, 0], ["Au", "2b", 0.5, 0, 0.1473], ["Au", "2b", 0.5, 0, 0.649], ["Au", "4c", 0.2477, 0, 0.8254], ["Au", "4c", 0.251, 0, 0.3216], ["Au", "4d", 0, 0.2481, 0.2541], ["Au", "4e", 0.5, 0.2497, 0.4007], ["Au", "8f", 0.2383, 0.2515, 0.0709], ["Ga", "2a", 0, 0, 0.5026]], "relaxed_in": "r²SCAN", "before_relaxation": {"source": "a calculated one from the Alexandria database", "space_group": "Amm2", "cell": {"a": 9.43, "b": 5.958, "c": 10.164}, "sites": [["Mn", "2a", 0, 0, 0], ["Au", "2b", 0.5, 0, 0.1609], ["Au", "2b", 0.5, 0, 0.6613], ["Au", "4c", 0.2485, 0, 0.8325], ["Au", "4c", 0.2505, 0, 0.331], ["Au", "4d", 0, 0.249, 0.2556], ["Au", "4e", 0.5, 0.2499, 0.414], ["Au", "8f", 0.2391, 0.2494, 0.0784], ["Ga", "2a", 0, 0, 0.5042]]}}, "values": {"formation_energy_eV_per_atom": -0.052, "energy_above_hull_meV_per_atom": 39, "cohesive_energy_eV_per_atom": 3.43, "band_gap_eV": 0.0, "states_at_fermi_level_per_eV_per_atom": 0.31, "unenhanced_sommerfeld_coefficient_mJ_per_K2_per_mol_of_atoms": 0.74, "density_g_per_cm3": 17.25, "volume_Å3_per_atom": 17.34, "magnetic_order": "antiferromagnetic", "kind_of_order_is_decided_in_this_method": true, "net_moment_μB_per_formula_unit": 0.0, "formation_energy_with_spin_orbit_eV_per_atom": -0.055, "band_gap_with_spin_orbit_eV": 0.0, "states_at_fermi_level_with_spin_orbit_per_eV_per_atom": 0.32, "dimensions_of_bonding": 3, "is_polar": true, "nearest_neighbours_Å": {"Au–Ga": 2.78, "Mn–Au": 2.79, "Au–Au": 2.85}, "neighbours": {"Mn": "10 Au at 2.79 to 2.91 Å and 2 Ga at 2.99 Å [anticuboctahedron]", "Au1, Au2 and Au6": "12 Au at 2.85 to 2.99 Å [anticuboctahedron]", "Au3": "11 Au at 2.85 to 2.99 Å and 1 Mn at 2.90 Å [cuboctahedron]", "Au4": "11 Au at 2.87 to 2.99 Å and 1 Ga at 2.96 Å [cuboctahedron]", "Au5": "2 Mn at 2.85 and 2.91 Å, 2 Ga at 2.86 and 2.90 Å and 8 Au at 2.87 to 3.01 Å [anticuboctahedron]", "Au7": "1 Ga at 2.78 Å, 1 Mn at 2.79 Å and 10 Au at 2.85 to 3.00 Å [cuboctahedron]", "Ga": "10 Au at 2.78 to 2.96 Å and 2 Mn at 2.99 Å [anticuboctahedron]"}, "lowest_mixture_of_other_formulas": [{"formula": "Au", "share_of_atoms": 0.531}, {"formula": "MnAu4", "space_group": "I4/m", "share_of_atoms": 0.312, "formation_energy_eV_per_atom": -0.199, "structure_is_from": "the Materials Project"}, {"formula": "Au3Ga2", "space_group": "Pnma", "share_of_atoms": 0.156, "formation_energy_eV_per_atom": -0.187, "structure_is_from": "Alexandria"}], "energy_above_that_mixture_meV_per_atom": 39}, "notes_on_the_results": {"notes": ["DFT reaches this structure both by itself and after a learned potential has taken the relaxation's first steps. No distortion of lower symmetry was looked for, except any that an order of spins or orbitals brings, so the crystal may be unstable against one."]}, "run_times": {"relaxation_and_ground_state": ["The learned potential PET-OMat, first guess at the structure, which DFT may not use (16 atoms): 11 s on 4 vCPUs (AMD EPYC).", "r²SCAN single point, 2 runs (16 atoms, 32 k-points, spin-polarised): 38 to 39 s each on 4 vCPUs (Intel Xeon).", "r²SCAN single point, 10 runs (spin-polarised): from 34 s (16 atoms, 180 k-points, light settings) to 7.9 min (32 atoms, 280 k-points) on 16 vCPUs, summing to 20 min.", "r²SCAN relaxation, 5 runs (spin-polarised): from 48 s (16 atoms, 75 k-points, 4 steps) to 8.0 min (16 atoms, 864 k-points, 9 steps) on 16 vCPUs (Intel Xeon), summing to 20 min.", "r²SCAN single point with band energies (32 atoms, 280 k-points, bands at 111 k-points, spin-polarised): 7.0 min on 16 vCPUs (Intel Xeon).", "r²SCAN single point with density of states (32 atoms, 45 k-points, 360-point k-mesh for the density of states, spin-polarised): 89 s on 16 vCPUs (AMD EPYC).", "r²SCAN+SOC single point with density of states (32 atoms, 45 k-points, 360-point k-mesh for the density of states): 9.2 min on 16 vCPUs (Intel Xeon).", "Together these used 16 vCPU-hours."]}}